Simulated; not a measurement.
{"formula": "Zr6AsS2", "space_group": "Pnnm", "property": "relaxed structure and formation energy", "method": {"name": "r²SCAN", "program": "dft", "known_error": "On compounds other than oxides and halides in our tests, it missed measured formation enthalpies by 0.06 eV per atom and volumes by 1.6% on average. Its competing phases and elements may have used any of our builds. Put on one zero, their energies agreed within 0.13 meV per atom in nine of ten, but about one magnetic run in fifty ended in another state."}, "notes": ["A learned potential took the relaxation's first steps, and DFT finished it. No distortion of lower symmetry was looked for, except any that an order of spins or orbitals brings, so the crystal may be unstable against one.", "The hull is built from a list of measured and predicted phases of these elements, in the same method. Most of those were relaxed by a learned potential and then loosely by DFT, which in a few left the potential's cell as it was.", "In our tests the cohesive energies of 22 transition metals missed by 0.4 eV per atom on average, and a compound carries its elements' errors in proportion.", "The states at the Fermi level are averaged over about 0.1 eV.", "A label such as Zr1 counts that element's sites, in the structure's order.", "Our list of phases has no other structure of this formula, so none was compared."], "structure": {"cell": {"a": 12.5, "b": 15.264, "c": 3.627}, "sites": [["Zr", "4g", 0.0288, 0.1107, 0], ["Zr", "4g", 0.0842, 0.5798, 0], ["Zr", "4g", 0.3095, 0.7117, 0], ["Zr", "4g", 0.3458, 0.4764, 0], ["Zr", "4g", 0.3776, 0.9183, 0], ["Zr", "4g", 0.4152, 0.2474, 0], ["As", "4g", 0.2548, 0.0878, 0], ["S", "4g", 0.0659, 0.2914, 0], ["S", "4g", 0.1839, 0.8495, 0]], "relaxed_in": "r²SCAN", "before_relaxation": {"source": "a guess, made by putting other elements into another crystal's structure, and relaxing or resizing it with learned potentials", "space_group": "Pnnm", "cell": {"a": 12.489, "b": 15.361, "c": 3.625}, "sites": [["Zr", "4g", 0.0294, 0.1101, 0], ["Zr", "4g", 0.079, 0.5779, 0], ["Zr", "4g", 0.3063, 0.7082, 0], ["Zr", "4g", 0.3463, 0.4741, 0], ["Zr", "4g", 0.3746, 0.9155, 0], ["Zr", "4g", 0.4154, 0.2449, 0], ["As", "4g", 0.2583, 0.0842, 0], ["S", "4g", 0.0688, 0.2903, 0], ["S", "4g", 0.182, 0.8464, 0]]}}, "values": {"formation_energy_eV_per_atom": -1.204, "energy_above_hull_meV_per_atom": 0, "cohesive_energy_eV_per_atom": 5.97, "band_gap_eV": 0.0, "states_at_fermi_level_per_eV_per_atom": 0.65, "unenhanced_sommerfeld_coefficient_mJ_per_K2_per_mol_of_atoms": 1.54, "density_g_per_cm3": 6.59, "volume_Å3_per_atom": 19.22, "magnetic_order": "none", "dimensions_of_bonding": 3, "is_polar": false, "nearest_neighbours_Å": {"Zr–S": 2.62, "Zr–As": 2.71}, "neighbours": {"Zr1": "2 S at 2.73 and 2.80 Å, 1 As at 2.85 Å and 11 Zr at 3.12 to 3.63 Å", "Zr2": "2 As at 2.71 Å, 1 S at 2.72 Å and 11 Zr at 3.10 to 3.63 Å", "Zr3": "3 S (1 at 2.62 and 2 at 2.68 Å), 2 As at 2.74 Å and 10 Zr at 3.12 to 3.63 Å", "Zr4": "2 S at 2.68 Å, 2 As at 2.79 Å and 11 Zr at 3.15 to 3.63 Å", "Zr5": "3 S (1 at 2.64 and 2 at 2.75 Å), 1 As at 3.01 Å and 10 Zr at 3.10 to 3.63 Å", "Zr6": "4 S (2 at 2.68 and 2 at 2.69 Å), 11 Zr at 3.14 to 3.63 Å and 1 As at 3.16 Å", "As": "9 Zr at 2.71 to 3.16 Å", "S1": "8 Zr at 2.68 to 2.80 Å", "S2": "7 Zr at 2.62 to 2.73 Å"}, "lowest_mixture_of_other_formulas": [{"formula": "Zr3As", "space_group": "P4_2/n", "share_of_atoms": 0.444, "formation_energy_eV_per_atom": -0.834, "structure_is_from": "the Materials Project"}, {"formula": "Zr2S", "space_group": "Pnnm", "share_of_atoms": 0.333, "formation_energy_eV_per_atom": -1.25, "structure_is_from": "the Materials Project"}, {"formula": "ZrS", "space_group": "P-6m2", "share_of_atoms": 0.222, "formation_energy_eV_per_atom": -1.859, "structure_is_by_analogy": true}], "energy_above_that_mixture_meV_per_atom": -4}, "notes_on_the_results": {"notes": ["Through its 1 to 2 As and 1 to 4 S, each Zr shares a face with 0 to 1 Zr, edges with 3 to 11 Zr, and corners with 12 to 19 Zr (Zr–As/S–Zr 65 to 144°).", "The formation energy is relative to ω-Zr (lower in r²SCAN than its usual form), black As (not its usual form) and orthorhombic S₈.", "The relaxed crystal is itself among the listed phases, one built by analogy with a form of Zr₆FeS₂.", "No lower state came from starting with parallel or opposed spins. The first, coarse run had moments, which died in the relaxation."]}, "run_times": {"relaxation_and_ground_state": ["The learned potential PET-MAD, first guess at the structure, which DFT may not use (36 atoms): 16 s on 4 vCPUs (AMD EPYC).", "r²SCAN single point, 17 runs: from 13 s (36 atoms, 60 k-points, light settings) to 3.2 min (72 atoms, 45 k-points, spin-polarised, light settings) on 16 vCPUs (Intel Xeon), summing to 16 min.", "r²SCAN relaxation, 2 runs (36 atoms, 72 k-points, spin-polarised, 6 steps): 1.8 to 2.2 min each on 16 vCPUs (Intel Xeon).", "r²SCAN single point with band energies (36 atoms, 64 k-points, bands at 97 k-points): 64 s on 16 vCPUs (Intel Xeon).", "Together these used 5.6 vCPU-hours."]}}